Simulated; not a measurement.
{"formula": "RuZnSn4", "space_group": "I4/mcm", "property": "optical response and colour of a metal", "method": {"name": "r²SCAN", "program": "dft", "known_error": "In our tests on 21 metals, its reflectance near 633 nm missed the measured one by 4 percentage points in the median, but by 19 to 28 in copper, TiN and AuAl₂, and in an earlier test by 38 in VN."}, "notes": ["The spectrum is that of independent particles, without local fields or spin–orbit coupling. The free electrons' damping isn't calculated, but taken as 0.1 eV. The transitions between bands are smeared by 0.1 eV, and their lifetimes, which would smooth peaks and dips, are left out.", "A reflectance is a flat surface's at normal incidence, and the colour is that of its mirror reflection in daylight. They and ε are means over polarisations. The film is free-standing and has that mean ε, and the sunlight is AM1.5G. The sphere is far smaller than the wavelength, and a value for a range is a mean over photon energy.", "The lowest plasmon is taken as the first energy at which ε₁ rises through zero with an ε₂ under 2, or under 5 if that zero is sharp. The strongest peak of energy loss can lie far higher. Over 8 eV ε₁ often grazes zero, so the plasmon can be many eV wide, and another zero could have counted. Its energy hasn't been tested against measurement.", "The remaining notes are on the crystal's structure and ground state.", "r²SCAN puts grey tin, the reference for Sn, about 0.1 eV per atom too far below white tin, the metal (against the real difference in Mehl et al., arXiv:2010.07168). So a metal's formation energy can be about 0.1 eV too high for each Sn atom, as our fit to measured intermetallics also finds, with a wide scatter. That changes its energy above the hull only where elemental Sn is a competing phase."], "values": {"unscreened_plasma_energy_of_free_electrons_eV": 2.24, "least_unscreened_plasma_energy_over_polarisations_eV": 1.84, "polarisation_of_plasmon_and_onset": "along c", "lowest_plasmon_eV": 14.05, "interband_onset_eV": null, "reflectance_percent": {"450 nm": 59, "550 nm": 60, "633 nm": 59, "650 nm": 58}, "permittivity_at_633_nm": {"ε1": 16, "ε2": 34}, "interband_ε2": {"0.5 eV": 23, "0.75 eV": 25, "1 eV": 27, "1.25 eV": 25, "1.5 eV": 35, "2 eV": 33, "3 eV": 29, "5 eV": 9.9}, "colour_CIELAB": {"L*": 82, "a*": -2, "b*": 1, "C*": 2}, "sunlight_absorbed_by_an_opaque_piece_percent": 42, "daylight_through_a_10_nm_film_percent": 12, "width_of_hyperbolic_range_eV": 0.0, "absorption_of_a_small_sphere_in_water_um2_per_um3": {"400 to 700 nm": 7.4, "700 to 1350 nm": 2.2}, "mean_interband_ε2_from_800_to_2500_nm": 26}, "structure": {"cell": {"a": 6.781, "c": 10.928}, "sites": [["Ru", "4a", 0, 0, 0.25], ["Zn", "4c", 0, 0, 0], ["Sn", "16l", 0.1552, 0.6552, 0.1372]], "relaxed_in": "r²SCAN", "starting_structure": "a calculated one, made by putting other elements into a structure from the Materials Project or the Crystallography Open Database and relaxing it with the learned potential PET-OMat"}, "ground_state": {"method": "r²SCAN", "program": "dft", "energy_above_hull_meV_per_atom": 32, "magnetic_order": "none"}, "notes_on_the_results": {"notes": ["The free electrons' plasma energy is 2.24 eV (1.8 across c and 2.9 along c). The plasmon is given for light polarised along c, where the crystal conducts best. That polarisation's ε₁ first rises through zero at 0.50 eV, but with an ε₂ of 50 that is too damped to count as a plasmon. The lowest zero that is sharp, or has little loss, is the plasmon at 14.05 eV.", "Up to 8 eV, the mean ε₂ of the transitions between bands has a local peak of 35 at 1.6 eV. For light polarised along c, the ε₂ of the transitions between bands is already over 1 at 0.3 eV, the lowest energy that is looked at, so no onset is given. A clear window, in which it stays under 1 just above the plasmon, is looked for only where the plasmon lies under 5 eV.", "At 633 nm, by axis, ε is 24 + 30i across c and −0.61 + 42i along c. Depending on the polarisation, it reflects 56% across c and 65% along c, a contrast of 9 points.", "The absorption of a small sphere of it in water has no strong, clear peak between 0.5 and 5 eV, but rises to 40 μm² per μm³ by 5 eV. The sphere's plasmon needs ε₁ near −3.5 and a small ε₂.", "From 1.95 eV to 2.87 eV, ε₁ is negative for one polarisation and positive for another, and that is the widest of several such stretches. But to count as hyperbolic it has to be larger in size than ε₂ in both, and no such range is 0.05 eV wide. Within that stretch it comes nearest at 2.53 eV, where ε is 12 + 36i across c and −7.7 + 23i along c."]}, "run_times": {"this_property": ["r²SCAN single point with independent-particle optics (12 atoms, 245 k-points, 167 bands, k·p interpolation between the k-points): 2.5 min on 4 vCPUs (AMD EPYC)."]}}